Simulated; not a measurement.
{"formula": "Yb3Ge5", "space_group": "P-62m", "property": "relaxed structure and formation energy", "method": {"name": "r²SCAN", "program": "our DFT code", "known_error": "On alloys and other crystals with few anions or none in our tests, it missed measured formation enthalpies by 0.05 eV per atom and volumes by 1.5% on average."}, "notes": ["A learned potential took the relaxation's first steps, and DFT finished it. No distortion of lower symmetry was looked for, except any that an order of spins or orbitals brings, so the crystal may be unstable against one.", "The hull is built from a list of measured and predicted phases of these elements, in the same method. Most of those were relaxed by a learned potential and then loosely by DFT, which in a few left the potential's cell as it was.", "The states at the Fermi level are averaged over about 0.1 eV.", "A label such as Ge1 counts that element's sites, in the structure's order.", "The formation energy is relative to fcc Yb and diamond Ge.", "r²SCAN binds trivalent Yb too weakly, by about 0.6 eV for each Yb atom beyond its usual error, and divalent YbCl₂ by 0.4, in our tests against measurement. It also puts Yb's filled 4f levels too high, which narrows the gap of a compound of divalent Yb or closes it."], "structure": {"cell": {"a": 6.868, "c": 4.188}, "sites": [["Yb", "3f", 0.3563, 0, 0], ["Ge", "2d", "1/3", "2/3", 0.5], ["Ge", "3g", 0.7354, 0, 0.5]], "relaxed_in": "r²SCAN", "before_relaxation": {"source": "a calculated one from the Materials Project", "space_group": "P-62m", "cell": {"a": 6.951, "c": 4.3}, "sites": [["Yb", "3f", 0.3572, 0, 0], ["Ge", "2d", "1/3", "2/3", 0.5], ["Ge", "3g", 0.7315, 0, 0.5]]}}, "values": {"formation_energy_eV_per_atom": -0.66, "energy_above_hull_meV_per_atom": 0, "cohesive_energy_eV_per_atom": 3.84, "band_gap_eV": 0.0, "states_at_fermi_level_per_eV_per_atom": 0.68, "unenhanced_sommerfeld_coefficient_mJ_per_K2_per_mol_of_atoms": 1.6, "density_g_per_cm3": 8.56, "volume_Å3_per_atom": 21.39, "magnetic_order": "none", "formation_energy_with_spin_orbit_eV_per_atom": -0.674, "band_gap_with_spin_orbit_eV": 0.0, "states_at_fermi_level_with_spin_orbit_per_eV_per_atom": null, "dimensions_of_bonding": 3, "is_polar": false, "nearest_neighbours_Å": {"Ge–Ge": 2.56, "Yb–Ge": 3.04}, "neighbours": {"Yb": "10 Ge (4 at 3.04, 4 at 3.05 and 2 at 3.34 Å)", "Ge1": "3 Ge at 2.56 Å and 6 Yb at 3.05 Å", "Ge2": "2 Ge at 2.56 Å (102° apart) and 6 Yb (4 at 3.04 and 2 at 3.34 Å) [2 more Ge at 3.15 Å]"}, "shortest_distances_of_other_pairs_Å": {"Yb–Yb": 3.84}, "lowest_mixture_of_other_formulas": [{"formula": "YbGe2", "space_group": "R-3m", "share_of_atoms": 0.525, "formation_energy_eV_per_atom": -0.584, "structure_is_by_analogy": true}, {"formula": "Yb8Ge11", "space_group": "Imm2", "share_of_atoms": 0.475, "formation_energy_eV_per_atom": -0.715, "structure_is_by_analogy": true}], "energy_above_that_mixture_meV_per_atom": -14}, "measured": ["Measured: density 8.77 g/cm³ (Th3Pd5 type, X-ray diffraction)."], "notes_on_the_results": {"notes": ["The values with spin–orbit coupling rest on a further run, with no atom moved. All the others leave it out. In our tests on six compounds, our DFT code and VASP differed by 0.01 eV per atom on average in the coupling's effect on the formation energy. The states vary steeply with energy near the Fermi level, so their average can be far from the density at that level itself.", "Only estimates put some other structures of this formula higher, so one may still be lower. They rest partly on a stored DFT result in our DFT code's r²SCAN, and partly on a structure that a learned potential relaxed, and DFT didn't. The nearest are in space groups Fdd2 and P-62c, and are estimated to lie about 20 and 25 meV per atom higher.", "The relaxed crystal is itself among the listed phases, one from the Materials Project, and the Materials Project or the COD lists a sample in its space group.", "No lower state came from starting with parallel or opposed spins. The first, coarse run had moments, which died in the relaxation."]}, "run_times": {"relaxation_and_ground_state": ["Our DFT code, r²SCAN single point, 11 runs: from 17 s (8 atoms, 225 k-points, light settings) to 3.8 min (8 atoms, 225 k-points, spin-polarised, light settings) on 4 vCPUs (AMD EPYC), summing to 12 min.", "Our DFT code, r²SCAN single point, 3 runs (16 atoms, spin-polarised, light settings): from 89 s (162 k-points) to 1.9 min (180 k-points) on 16 vCPUs (AMD EPYC), summing to 5.0 min.", "Our DFT code, r²SCAN relaxation, 2 runs (8 atoms, 243 k-points, spin-polarised): 3.0 min (9 steps) and 3.4 min (7 steps) on 16 vCPUs (AMD EPYC).", "Our DFT code, r²SCAN single point with band energies (8 atoms, 360 k-points, bands at 134 k-points): 54 s on 4 vCPUs (AMD EPYC).", "Our DFT code, r²SCAN single point with density of states (8 atoms, 175 k-points, 1,400-point k-mesh for the density of states): 36 s on 4 vCPUs (AMD EPYC).", "Our DFT code, r²SCAN+SOC single point with density of states (8 atoms, 175 k-points, 1,400-point k-mesh for the density of states): 86 s on 16 vCPUs (AMD EPYC).", "Together these used 4.3 vCPU-hours."]}}